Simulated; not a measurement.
{"formula": "Ca3Ir3Si8", "space_group": "F-43m", "property": "electric field gradients and quadrupole couplings", "method": {"name": "r²SCAN", "program": "dft", "known_error": "These runs use the DFT code's usual PAW data, as the ground state did."}, "notes": ["The gradients are for atoms at rest. Vzz is the tensor's principal value of largest size. A coupling is the size of eQVzz/h, for the isotope's tabulated quadrupole moment Q (Stone, IAEA, INDC(NDS)-0833, 2021). A site's number counts its element's sites in the structure's order.", "Spin–orbit coupling is left out, which can move the gradients at and beside Ir. In our tests it moved some heavy elements' by next to nothing, and Bi's in Bi₂Se₃ by over half.", "The gradients are those of the magnetic state, whose order, uneven filling of the orbitals or slight distortion can give a site a gradient or an asymmetry that the structure's symmetry forbids. Where it makes a site's atoms differ, the largest is given. An NQR line leaves out the hyperfine field of that order, which would split it.", "The remaining notes are on the crystal's structure and ground state.", "r²SCAN can give a metal moments that are too large, or that the real one lacks, and can choose the wrong order."], "caution": "The crystal's structure or ground state is in some doubt; see the notes after the results.", "values": {"sites": {"Ca1": {"Vzz_1e21_V_per_m2": 0.0}, "Ca2": {"Vzz_1e21_V_per_m2": 0.0}, "Ca3": {"Vzz_1e21_V_per_m2": 2.38, "asymmetry": 0.0, "isotope": "43Ca", "quadrupole_coupling_size_MHz": 2.35, "highest_NQR_line_MHz": 0.504}, "Ir": {"Vzz_1e21_V_per_m2": -5.23, "asymmetry": 0.36, "Vzz_axis": "along ⟨100⟩", "isotope": "191Ir", "quadrupole_coupling_size_MHz": 103, "highest_NQR_line_MHz": 52.6}, "Si1": {"Vzz_1e21_V_per_m2": 5.13, "asymmetry": 0.0}, "Si2": {"Vzz_1e21_V_per_m2": 2.45, "asymmetry": 0.79}}}, "structure": {"cell": {"a": 12.544}, "sites": [["Ca", "4a", 0, 0, 0], ["Ca", "4c", 0.25, 0.25, 0.25], ["Ca", "16e", 0.649, 0.649, 0.649], ["Ir", "24f", 0.255, 0, 0], ["Si", "16e", 0.4266, 0.4266, 0.4266], ["Si", "48h", 0.1771, 0.1771, 0.0332]], "relaxed_in": "r²SCAN", "starting_structure": "a guess, made by putting other elements into another crystal's structure, and relaxing or resizing it with learned potentials"}, "ground_state": {"method": "r²SCAN", "program": "dft", "energy_above_hull_meV_per_atom": 98, "magnetic_order": "ferromagnetic", "kind_of_order_is_decided_in_this_method": false}, "notes_on_the_results": {"notes": ["By Löwdin's projections in the DFT code, Ir's d orbitals hold 8.12 electrons, and dxy + dx²−y² − (dxz + dyz)/2 − dz² is −0.02, with z along the axis of Vzz. These counts move charge from anions to cations, so they compare only between sites with like neighbours, and to about 0.03 electron. A positive imbalance makes Vzz more positive, but uneven p orbitals, which aren't counted, often outweigh it.", "The gradient at Ir is less sure than the known error says.", "At Ca3, Si1 and Si2, a coarser mesh of k-points may change the gradient by up to a quarter, or by 0.04 × 10²¹ V/m² where it is small.", "The remaining notes are on the crystal's structure and ground state.", "The magnetic order is undecided, since a rougher run with opposed spins, which are slight within the atomic spheres, ended near or below parallel spins and wasn't followed up.", "The ground state's Fermi level lies about 0.2 eV below a gap of about 0.5 eV, with 1 hole between them for every 28 atoms.", "Spin–orbit coupling takes the ground state's density of states at the Fermi level from 0.30 to 0.36 per eV per atom."]}, "run_times": {"this_property": ["r²SCAN single point with electric field gradients (28 atoms, 6×6×6 k-mesh, spin-polarised): 5.2 min on 4 vCPUs (Intel Xeon).", "r²SCAN single point with electric field gradients on a coarser k-mesh as a check (28 atoms, 5×5×5 k-mesh, spin-polarised): 3.8 min on 4 vCPUs (Intel Xeon).", "r²SCAN single point (28 atoms, 6×6×6 k-mesh, spin-polarised): 76 s on 16 vCPUs (Intel Xeon).", "Together these used 56 vCPU-minutes."]}}